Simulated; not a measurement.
{"formula": "Ba2Pt4AuGe3", "space_group": "P-4m2", "property": "plasma frequency and Fermi velocity", "method": {"name": "r²SCAN", "program": "The DFT code and BoltzTraP2 26.3.1", "known_error": "In our tests on 28 metals, its plasma frequencies missed the measured ones by 13% in the median and were mostly too high, most of all in the magnets Fe and FeSn, at 1.7 and 2.6 times the measured."}, "notes": ["BoltzTraP2 interpolated the bands from 252 irreducible k-points. The sums over the Fermi surface are at 300 K, without spin–orbit coupling. The plasma frequency is Drude's, unscreened. All electrons are taken to have one mean free path λ, which isn't calculated. Correlations that make electrons heavier are left out."], "structure": {"cell": {"a": 4.583, "c": 10.156}, "sites": [["Ba", "2g", 0, 0.5, 0.254], ["Pt", "1a", 0, 0, 0], ["Pt", "1b", 0.5, 0.5, 0], ["Pt", "2g", 0, 0.5, 0.6414], ["Au", "1c", 0.5, 0.5, 0.5], ["Ge", "1d", 0, 0, 0.5], ["Ge", "2g", 0, 0.5, 0.8866]], "relaxed_in": "r²SCAN", "starting_structure": "a calculated one from the Alexandria database"}, "values": {"plasma_frequency_eV": 4.08, "rms_fermi_velocity_1e5_m_per_s": 5.33, "resistivity_times_mean_free_path_1e-16_ohm_m2": 16.5, "lowest_plasma_frequency_eV": 2.55, "highest_plasma_frequency_eV": 4.67, "resistivity_times_mean_free_path_along_best_axis_1e-16_ohm_m2": 12.7, "resistivity_times_mean_free_path_along_worst_axis_1e-16_ohm_m2": 41.1}, "ground_state": {"method": "r²SCAN", "program": "dft", "energy_above_hull_meV_per_atom": 77, "magnetic_order": "none"}, "notes_on_the_results": {"notes": ["The plasma frequency is 4.67 eV in the ab plane and 2.55 along c, with a root mean square of 4.08. On their own k-mesh, these sums have 0.48 states per eV and atom at the Fermi level.", "The resistivity times λ is 12.7 × 10⁻¹⁶ Ω m² in the ab plane and 41.1 along c, with a harmonic mean of 16.5."]}, "run_times": {"this_property": ["r²SCAN single point with band energies (10 atoms, 216 k-points, bands at 50 k-points): 59 s on 4 vCPUs (Intel Xeon).", "r²SCAN single point with band energies, 4 runs (10 atoms, 216 k-points): from 10 s (bands at 105 k-points) to 36 s (bands at 320 k-points) on 16 vCPUs (AMD EPYC), summing to 1.7 min.", "BoltzTraP2, band interpolation and Boltzmann transport, 3 runs (10 atoms, 7 bands): from 4 s (50 irreducible k-points) to 4 s (252 irreducible k-points) on 4 vCPUs (AMD EPYC), summing to 12 s.", "Together these used 31 vCPU-minutes."]}}